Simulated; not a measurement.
{"formula": "Ra2OsO5(OH)", "space_group": "Cm", "property": "electric field gradients and quadrupole couplings", "method": {"name": "r²SCAN", "program": "dft", "known_error": "These runs use the DFT code's usual PAW data, as the ground state did."}, "notes": ["The gradients are for atoms at rest. Vzz is the tensor's principal value of largest size. A coupling is the size of eQVzz/h, for the isotope's tabulated quadrupole moment Q (Stone, IAEA, INDC(NDS)-0833, 2021). A site's number counts its element's sites in the structure's order.", "Spin–orbit coupling is left out, which can move the gradients at and beside Os. In our tests it moved some heavy elements' by next to nothing, and Bi's in Bi₂Se₃ by over half.", "We haven't compared a gradient at Ra and Os with measurement, so the known error doesn't cover it.", "The gradients are those of the magnetic state, whose order, uneven filling of the orbitals or slight distortion can give a site a gradient or an asymmetry that the structure's symmetry forbids. Where it makes a site's atoms differ, the largest is given. An NQR line leaves out the hyperfine field of that order, which would split it.", "Our tests had no ²H. Where water or a CH₃, NH₃ or NH₄ group turns, a measured coupling is an average, and can be far smaller.", "The gradient at Os depends on how its open d shell is filled, which spin–orbit coupling, left out here, can change. In our tests on four salts of Fe with nearly degenerate d orbitals, the splittings were mostly 1.6 to 3 times too large.", "The remaining notes are on the crystal's structure and ground state.", "Nearly all the compounds of Ra from which the hull is built are copies of like elements' compounds, so a missing competing phase is likelier than usual.", "The magnetic orders were compared without spin–orbit coupling, which is strong on Os, and can change which is lowest.", "r²SCAN can choose the wrong magnetic order, or give one to a crystal that really has none."], "caution": "Some of these results are doubtful; see the notes after them.", "structure": {"cell": {"a": 8.192, "b": 9.224, "c": 5.617, "beta": 133.07}, "sites": [["Ra", "4b", 0, 0.2374, 0], ["Os", "2a", 0.5005, 0, 0.5011], ["O", "2a", 0.1921, 0, 0.4102], ["O", "2a", 0.2818, 0, 0.0585], ["O", "2a", 0.6238, 0, 0.9148], ["O", "2a", 0.7449, 0, 0.5556], ["O", "4b", 0.4959, 0.2068, 0.4991], ["H", "2a", 0.1996, 0, 0.5897]], "relaxed_in": "r²SCAN", "starting_structure": "a guess, made by putting other elements into another crystal's structure, with its cell estimated from like compounds, by learned potentials and a fit to DFT's volumes"}, "values": {"sites": {"Ra": {"Vzz_1e21_V_per_m2": 19.1, "asymmetry": 0.56}, "Os": {"Vzz_1e21_V_per_m2": 24.6, "asymmetry": 0.88, "Vzz_axis": "along a (towards a neighbouring O)", "isotope": "189Os", "quadrupole_coupling_size_MHz": 512, "highest_NQR_line_MHz": 287}, "O1": {"Vzz_1e21_V_per_m2": 12.5, "asymmetry": 0.39, "isotope": "17O", "quadrupole_coupling_size_MHz": 7.71, "highest_NQR_line_MHz": 2.25}, "O2": {"Vzz_1e21_V_per_m2": 6.05, "asymmetry": 0.36, "isotope": "17O", "quadrupole_coupling_size_MHz": 3.74, "highest_NQR_line_MHz": 1.1}, "O3": {"Vzz_1e21_V_per_m2": 5.34, "asymmetry": 0.55, "isotope": "17O", "quadrupole_coupling_size_MHz": 3.31, "highest_NQR_line_MHz": 0.943}, "O4": {"Vzz_1e21_V_per_m2": -7.89, "asymmetry": 0.59, "isotope": "17O", "quadrupole_coupling_size_MHz": 4.89, "highest_NQR_line_MHz": 1.38}, "O5": {"Vzz_1e21_V_per_m2": 3.49, "asymmetry": 0.84, "isotope": "17O", "quadrupole_coupling_size_MHz": 2.16, "highest_NQR_line_MHz": 0.588}, "H": {"Vzz_1e21_V_per_m2": 4.13, "asymmetry": 0.02, "isotope": "2H", "quadrupole_coupling_size_MHz": 0.285, "highest_NQR_line_MHz": 0.215}}}, "ground_state": {"method": "r²SCAN", "program": "dft", "energy_above_hull_meV_per_atom": 0, "magnetic_order": "antiferromagnetic"}, "notes_on_the_results": {"notes": ["By Löwdin's projections in the DFT code, Os's d orbitals hold 5.52 electrons, and dxy + dx²−y² − (dxz + dyz)/2 − dz² is −0.17, with z along the axis of Vzz. These counts move charge from anions to cations, so they compare only between sites with like neighbours, and to about 0.03 electron. A positive imbalance makes Vzz more positive, but uneven p orbitals, which aren't counted, often outweigh it.", "Where the asymmetry is near 1, Vzz's sign and axis say little.", "The remaining notes are on the crystal's structure and ground state.", "Without a U, the gap in r²SCAN of a compound with moments on an open d shell can be several times too narrow."]}, "run_times": {"this_property": ["r²SCAN single point with electric field gradients (20 atoms, 288 k-points, spin-polarised): 59 s on 16 vCPUs (Intel Xeon).", "r²SCAN single point (20 atoms, 288 k-points, spin-polarised): 1.7 min on 16 vCPUs (Intel Xeon).", "Together these used 42 vCPU-minutes."]}}